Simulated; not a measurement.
{"formula": "CaGeSi", "space_group": "R-3m", "property": "band gap", "method": {"name": "HSE06, without phonons or spin–orbit coupling", "program": "dft", "known_error": "In our tests HSE06 closed several narrow gaps, of up to 0.3 eV, and an optical one of 0.75 eV. A zero can also be false where the real crystal has a lower symmetry."}, "values": {"band_gap_eV": 0.0}, "structure": {"cell": {"a": 3.936, "c": 30.108}, "sites": [["Ca", "6c", 0, 0, 0.0793], ["Ge", "6c", 0, 0, 0.1848], ["Si", "6c", 0, 0, 0.3465]], "relaxed_in": "r²SCAN", "starting_structure": "a calculated one from the Open Quantum Materials Database"}, "ground_state": {"method": "r²SCAN", "program": "dft", "energy_above_hull_meV_per_atom": 10, "band_gap_eV": 0.0, "magnetic_order": "none"}, "run_times": {"this_property": ["HSE06 single point with band energies (6 atoms, 121 k-points, bands at 2 k-points): 41 s on 16 vCPUs (AMD EPYC)."]}}